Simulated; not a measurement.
{"formula": "BiVO4", "space_group": "I4_1/a", "property": "point defect", "of": {"defect": "V on Bi's site"}, "method": {"name": "r²SCAN supercell at one k-point, searched from several starting structures in PBEsol, relaxed in VASP, given its energies by single points in our DFT code, corrected for its size, and set against HSE06's band edges", "program": "VASP 6.6.1 for the supercells' structures, with our DFT code for their energies, our DFT code for the band edges and the permittivity, and pydefect 0.10.1 for the correction", "known_error": "This sort of defect wasn't checked systematically, but donors' levels deeper than 0.1 eV were 0.4 eV from measured ones on average, and anion vacancies' 0.6 eV; formation energies were 0.5 eV off for Schottky and Frenkel pairs, nearly all in halides, and a like calculation of neutral oxygen vacancies was 0.8 eV off. All those tests but the oxygen vacancies' had VASP's energies for the supercells, and not our DFT code's. The cells weren't relaxed again in our DFT code, which would usually change the energies only slightly. A capture's relaxation and emission peak are more sensitive to that."}, "notes": ["Charges from +2 to −4 were calculated, in a supercell of 60 atoms whose images lie 10.0 Å apart. There, at one mean-value k-point, away from Γ, VASP relaxed 35 defect structures with PBEsol, and then, with r²SCAN, the best at each charge that the defect held. A relaxation stops, often at its first step in the second functional, once it is predicted to gain under 4 meV more in the first or 8 meV in the second, and that gain is counted. One that runs out of steps may have up to 50 meV left. The size correction (after Kumagai and Oba) uses a static permittivity of 67 to 90 by axis.", "Where V has a partly filled d or f shell, its levels are less sure, since r²SCAN misplaces such a shell.", "The remaining notes are on the crystal's structure and ground state.", "With spin–orbit coupling a gap in r²SCAN is usually too narrow, so it needn't be nearer the real one than the gap without."], "caution": "Some of these results are doubtful; see the notes after them.", "values": {"host_band_gap_eV": 3.29, "stable_charges": [2, 1, 0, -1], "transition_levels": [{"charges": "+2/+1", "above_valence_band_eV": 1.12, "below_conduction_band_eV": 2.17}, {"charges": "+1/0", "above_valence_band_eV": 1.69, "below_conduction_band_eV": 1.6}, {"charges": "0/-1", "above_valence_band_eV": 2.39, "below_conduction_band_eV": 0.9}], "formation_energy_with_fermi_level_at_valence_band_top_eV": {"+2": -1.07, "+1": 0.05, "0": 1.73, "-1": 4.13}, "formation_energy_with_fermi_level_in_mid_gap_eV": 1.69, "growth_for_these_energies": {"favours_the_defect": "most", "chemical_potentials_from_elements_at_0_K_eV": {"V": -3.98, "Bi": -0.92}, "in_equilibrium_with": ["solid V₉O₁₇", "solid V₆O₁₃ from the Materials Project"]}, "opposite_growth": {"chemical_potentials_from_elements_at_0_K_eV": {"V": -6.66, "Bi": -1.64}, "in_equilibrium_with": ["O₂ gas at 1000 K and 1 bar", "solid Bi₄V₂O₁₁ from the Materials Project"], "adds_to_formation_energy_eV": 1.96}, "unpaired_electrons": {"+2": 0, "+1": 1, "0": 2, "-1": 3}, "capture_of_a_carrier": {"charge_before": 0, "captures": "hole", "zero_phonon_line_eV": 1.68, "relaxation_energy_eV": null, "mean_phonon_energy_meV": null, "huang_rhys_factor": null, "classical_barrier_to_nonradiative_capture_eV": null, "emission_peak_if_radiative_eV": null, "emission_width_at_300_K_eV": null}}, "structure": {"origin_choice": 2, "cell": {"a": 5.121, "c": 11.621}, "sites": [["Bi", "4a", 0, 0.25, 0.125], ["V", "4b", 0, 0.25, 0.625], ["O", "16f", 0.1391, 0.0011, 0.7037]], "relaxed_in": "r²SCAN", "starting_structure": "a calculated one from the Materials Project"}, "ground_state": {"method": "r²SCAN", "program": "our DFT code", "energy_above_hull_meV_per_atom": 0, "magnetic_order": "none"}, "notes_on_the_results": {"notes": ["Aligned by the mean electrostatic potential, HSE06's valence-band top lies 0.46 eV below r²SCAN's, and its conduction-band bottom 0.42 eV above r²SCAN's, whose gap is 2.41 eV with the supercell's settings. These values leave out spin–orbit coupling, which narrows the ground state's gap by 0.14 eV. Unless it is said below, a deep level stays put while those edges move, so its depth changes by that edge's shift.", "The formation energies and levels are from single points in our DFT code with r²SCAN, at the same k-point, on the structures that VASP relaxed: the perfect cell's and the defect's at charges of +2, +1, 0, −1 and −2. The elements' energies are our DFT code's too, as the chemical potentials are. The structures, the spins, the orbitals that decide which states count and the relaxation that follows a capture are VASP's. So are r²SCAN's own gap and band edges above.", "At a charge of +2, it has 6 O at 1.78 to 2.07 Å, where Bi had 8 O at 2.43 to 2.47 Å, and lies 0.5 Å off the site, and 2 O atoms have moved 0.9 Å towards the defect's site. At a charge of +1, with one unpaired electron and 81% of the atoms' spin on one V, it has 5 O at 1.84 to 2.13 Å, where Bi had 8 O at 2.43 to 2.47 Å, and lies 0.7 Å off the site. At a charge of 0, with two unpaired electrons and 85% of the atoms' spin on one V, it has 5 O at 1.94 to 2.10 Å, where Bi had 8 O at 2.43 to 2.47 Å, and lies 0.6 Å off the site. At a charge of −1, with three unpaired electrons and 76% of the atoms' spin on one V, it has 5 O at 1.99 to 2.23 Å, where Bi had 8 O at 2.43 to 2.47 Å, and lies 0.6 Å off the site.", "At a charge of 0 the defect can capture a hole from the valence-band top, which frees 1.68 eV. The energy that the atoms then give to phonons is too sensitive to the small forces that were left on the initial structure, so it isn't given, and nor is what follows from it. Any error in HSE06's gap passes into these energies. Transitions within V's own d or f shells weren't calculated.", "With the Fermi level at the valence-band top, the formation energy is 8.72 eV at a charge of −2. By these runs that charge is never stable, and in a larger cell the defect may not keep it.", "O₂ is taken as no richer than at 1000 K and 1 bar, and all else is at 0 K. With the Fermi level less than 0.54 eV above the valence-band top its energy is below zero, so it would form until it had pushed the Fermi level back.", "Places off the site weren't searched at a charge of +2, and so small an ion may lie lower at one. Only the nearest neighbours are listed, so longer bonds may be left out. In such a compound of Bi and V, HSE06's gap may be too wide as well as too narrow, and the levels' depths err with it. The edges' error also passes into the formation energies of charged states, and of those with a shallow or localised carrier.", "The remaining notes are on the crystal's structure and ground state.", "The crystal's relaxation began in space group C2/c with 12 atoms in the primitive cell, and ended within 0.03 Å of the higher symmetry of space group I4_1/a.", "Without spin–orbit coupling, a wide gap in r²SCAN of an oxide of Bi is typically within about 10% of the measured edge of absorption."]}, "run_times": {"this_property": ["Our DFT code, r²SCAN single point, 8 runs: from 6 s (12 atoms, 75 k-points) to 99 s (60 atoms, 1 k-point, spin-polarised) on 4 vCPUs, summing to 5.5 min.", "Our DFT code, r²SCAN single point with band energies (12 atoms, 75 k-points, bands at 125 k-points): 9 s on 16 vCPUs (AMD EPYC).", "Our DFT code, r²SCAN single point with band energies (12 atoms, 128 k-points, bands at 4 k-points): 12 s on 4 vCPUs (AMD EPYC).", "Our DFT code, HSE06 single point with band energies (12 atoms, 75 k-points, bands at 7 k-points): 92 s on 16 vCPUs (AMD EPYC).", "Our DFT code, r²SCAN DFPT Γ-point phonons, permittivity and Born charges with their ground state (12 atoms, 96 k-points, further k-points of its own for the field's response): 28 s on 16 vCPUs (AMD EPYC).", "Our DFT code, r²SCAN DFPT Γ-point phonons with their ground state (12 atoms, 384 k-points): 54 s on 16 vCPUs (AMD EPYC).", "pydefect, finite-size charge corrections, 35 runs: 2 to 4 s each on 4 vCPUs, summing to 86 s.", "Its runs, timed or not, include those on the perfect crystal, and any on an element, but not those behind its hull of competing phases."]}}